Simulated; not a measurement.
{"material": "amorphous SiO₂/largely crystalline HfO₂ with an oxide layer of 75% La and 25% Sm", "family": "dipole layers between amorphous silica and largely crystalline hafnia", "design": {"dopant": "La", "codopant": "Sm", "share": 25}, "added_cations_1e14_per_cm2": {"La": 5.44, "Sm": 1.81}, "method": "Learned potentials made this structure. NEP89 quenched the two films, and PET-MAD relaxed them, and then, with every mass set to 25 u, melted the middle of the stack at 5000 K, held it at 3200 K for 4.5 ps, cooled it to 1400 K in 9 ps and then to 100 K, and relaxed it. r²SCAN in our DFT code at 500 eV (PAW, Γ point, dipole correction) then relaxed it for up to 12 steps, towards 0.12 eV/Å. Atoms tagged 0 stayed where the potentials put them, and those tagged 2 moved as one body. The undoped stacks' and crystalline oxides' values were calculated beforehand in our DFT code, with the same PAW files. A threshold shift is the vacuum step of a blank, which is the same stack with a layer of HfO₂, less this stack's. The learned potential is poor for open 4f shells, so it melted Y in place of Sm, and only the DFT relaxation tells the two apart. There Sm is trivalent, with its 4f electrons held in the core, so their levels are left out of the gap.", "check_against_measurements": "This method missed its check: for six elements, differences between mean shifts were 0.32 V off, where 0.25 was allowed and predicting no change gives 0.44. That supports a large change's direction, and not its size. The other quantities are unchecked. No measured shift was compared for Sm.", "limits": "There is no silicon channel, gate metal or fixed charge, and the layer was put at the interface by hand. The potentials have no explicit long-range electrostatics. PET-MAD's energies favour large dipoles more than r²SCAN's do, so it probably exaggerates differences between layers. The slab's free faces can set its gap. The melt's height is fixed by an assumed volume for each oxide, which the added thickness mostly repeats.", "note": "This is one small glass. Its step scatters from glass to glass by 0.6 to 1.2 V, depending on the layer, so only the mean of many is a prediction. A state's shares are as our DFT code divides it among the atoms, and another division would give other shares.", "caution": "Some of these results are doubtful; see the notes after them.", "zero_of_the_shifts": "The blank only adds HfO₂ to HfO₂, which should shift nothing, yet its vacuum step lies 0.26 ± 0.05 V from that of the stack with no layer, for an unknown cause. So the zero of these shifts is unsure by about that much, and those from the blank were mostly more negative than the measured ones.", "threshold_shift_of_all_cells_V": {"mean": -0.629, "standard_error": 0.072, "cells": 127, "mean_from_the_stack_with_no_layer": -0.373}, "r2SCAN": {"vacuum_step_hafnia_less_silica_eV": -0.172, "slab_gap_eV": 4.168, "highest_filled_state_shares": {"O": 0.94, "Si": 0.0, "Hf": 0.04, "La": 0.01, "Sm": 0.0}, "lowest_empty_state_shares": {"O": 0.65, "Si": 0.3, "Hf": 0.0, "La": 0.05, "Sm": 0.0}, "threshold_shift_V": -1.246, "largest_force_left_eV_per_angstrom": 0.093, "dopants": {"La": {"effective_coordination_number": 4.98, "oxygen_bond_angstrom": 2.413, "share_of_its_oxygens_on_Si": 0.43, "share_of_its_oxygens_on_Hf": 0.57}, "Sm": {"effective_coordination_number": 5.54, "oxygen_bond_angstrom": 2.337, "share_of_its_oxygens_on_Si": 0.17, "share_of_its_oxygens_on_Hf": 0.75}}, "Si_O_Si_bridges": 43, "oxygens_on_one_Si": 10, "O_O_bonds": 0}, "structure_from_the_learned_potentials": {"cell_angstrom": [10.5, 10.5, 30.0], "elements": "O O O O O O Si O O O O O Si Si O O Si O O Si O O Si Si O O O Si O Si Si O O O O O Si O O O Si O O Si Si Si O Si Si Si Si Si O O Si Si O O O O O Si O O Si O O O O O O O Hf O Hf Hf O Hf Hf Hf O Hf O O O O O O O Hf Hf O Hf Hf O O O O Hf O O O Hf O O O O Hf O O O O O Hf O O O Hf Hf Hf O Hf O O O Hf Hf O O O O O O O O O O Hf Hf O O O Hf O La O O O La La O O La La Sm Sm La O O O O O O O", "tags": "11011101000011110100001111110101011001101010001011111001111110011000000121112121222212212121211121221121211211122111211112222122112212222121112211111111111111111111", "positions_angstrom": [[7.046, 4.084, 11.186], [3.558, 3.164, 15.213], [5.738, 10.232, 6.541], [2.585, 0.87, 14.155], [2.729, 3.215, 12.606], [5.075, 2.255, 10.17], [6.43, 6.566, 7.769], [1.414, 5.18, 11.501], [1.25, 0.537, 7.654], [0.655, 1.933, 5.533], [3.642, 8.702, 6.979], [6.142, 5.999, 9.291], [7.803, 7.071, 14.04], [4.901, 6.549, 10.305], [10.051, 1.414, 9.386], [7.014, 1.664, 11.987], [0.728, 7.141, 8.17], [2.324, 1.802, 9.713], [9.621, 7.134, 5.623], [8.644, 1.46, 8.508], [10.139, 5.967, 7.927], [3.02, 0.403, 5.861], [2.897, 4.87, 12.167], [3.08, 9.747, 14.31], [9.348, 0.332, 14.279], [1.71, 8.947, 13.925], [0.514, 10.207, 11.947], [3.396, 2.306, 13.877], [0.461, 9.756, 5.428], [8.104, 9.807, 14.382], [0.999, 1.764, 8.69], [4.104, 5.32, 11.093], [2.16, 6.698, 7.517], [0.815, 7.171, 9.779], [6.402, 7.111, 14.849], [4.944, 6.432, 7.054], [1.363, 0.512, 6.037], [7.636, 2.333, 9.429], [3.578, 9.17, 15.708], [7.773, 0.113, 8.282], [3.882, 1.143, 9.82], [8.379, 9.39, 6.111], [9.356, 5.665, 10.92], [7.14, 9.61, 7.168], [4.124, 10.233, 6.918], [3.674, 7.267, 7.69], [4.793, 1.812, 13.244], [10.28, 2.947, 6.518], [0.325, 6.343, 11.07], [1.181, 8.833, 12.367], [4.049, 9.013, 11.675], [6.636, 2.576, 10.671], [9.323, 3.82, 12.723], [0.056, 8.493, 7.574], [9.87, 8.713, 6.122], [6.381, 1.665, 13.51], [2.539, 8.449, 11.517], [7.992, 9.128, 15.855], [8.113, 8.535, 13.354], [7.615, 5.908, 12.894], [6.764, 2.837, 14.553], [9.252, 5.818, 6.571], [8.962, 2.128, 7.056], [5.14, 7.805, 11.357], [8.338, 4.81, 11.916], [9.746, 4.379, 5.927], [3.961, 7.389, 9.285], [6.796, 8.162, 7.832], [7.65, 5.815, 6.976], [4.055, 0.388, 8.412], [0.745, 3.134, 7.834], [4.107, 10.433, 10.874], [5.181, 6.774, 23.042], [8.647, 1.695, 20.859], [5.101, 0.763, 19.077], [9.186, 7.625, 17.036], [5.18, 2.89, 24.515], [7.047, 8.05, 20.274], [3.43, 4.186, 24.145], [1.922, 0.446, 19.28], [1.681, 2.891, 24.518], [6.932, 9.437, 24.143], [10.431, 0.407, 22.757], [6.93, 2.936, 22.561], [3.429, 7.26, 18.707], [5.183, 8.142, 24.513], [5.18, 0.082, 24.567], [3.77, 9.878, 19.512], [3.429, 2.935, 22.56], [9.952, 5.756, 19.509], [3.431, 9.437, 24.143], [8.594, 9.408, 20.886], [6.928, 4.186, 24.145], [10.444, 2.711, 20.26], [1.722, 9.557, 20.77], [0.846, 4.397, 19.836], [3.431, 0.408, 22.753], [6.85, 1.997, 18.992], [8.679, 6.772, 23.043], [10.434, 8.187, 22.556], [0.16, 7.582, 18.773], [8.751, 4.116, 20.067], [10.431, 9.434, 24.144], [1.761, 1.954, 20.908], [3.432, 5.659, 22.756], [1.415, 5.7, 16.36], [6.4, 9.912, 19.772], [1.68, 6.772, 23.041], [6.355, 7.092, 18.541], [0.191, 8.538, 16.263], [3.272, 4.565, 18.907], [8.681, 8.141, 24.514], [8.68, 0.083, 24.572], [7.015, 3.248, 20.52], [5.118, 1.908, 20.906], [5.762, 4.245, 17.134], [10.432, 2.934, 22.563], [8.298, 0.235, 19.275], [10.434, 8.669, 20.515], [3.594, 3.292, 20.413], [0.693, 2.119, 18.421], [5.182, 1.523, 23.042], [3.432, 8.186, 22.558], [1.68, 5.332, 24.568], [5.18, 5.332, 24.57], [4.913, 5.687, 18.359], [1.681, 1.522, 23.045], [8.682, 2.892, 24.518], [4.348, 6.464, 16.529], [5.426, 4.409, 20.186], [8.677, 5.332, 24.571], [6.929, 5.658, 22.755], [3.42, 1.971, 18.866], [6.934, 8.187, 22.557], [1.68, 8.141, 24.512], [6.933, 0.41, 22.755], [1.682, 0.082, 24.57], [3.258, 8.11, 20.476], [10.43, 4.186, 24.147], [8.252, 8.798, 18.411], [5.172, 7.301, 20.929], [8.781, 6.869, 20.801], [8.683, 1.524, 23.046], [10.428, 5.659, 22.757], [2.053, 3.619, 17.165], [10.346, 10.498, 19.413], [0.557, 2.936, 14.998], [6.749, 0.224, 14.192], [5.137, 5.097, 14.929], [0.065, 1.78, 12.927], [1.572, 7.015, 20.962], [3.052, 5.6, 13.573], [0.42, 5.244, 14.45], [5.732, 8.63, 16.643], [2.167, 7.782, 16.971], [6.855, 2.284, 16.732], [0.04, 0.425, 16.449], [5.56, 0.569, 17.148], [1.884, 10.095, 17.542], [0.302, 7.418, 12.309], [8.989, 6.596, 15.052], [8.609, 1.097, 17.403], [4.249, 9.434, 13.227], [9.177, 5.724, 17.738]]}, "structure_after_r2SCAN": {"cell_angstrom": [10.5, 10.5, 30.0], "elements": "O O O O O O Si O O O O O Si Si O O Si O O Si O O Si Si O O O Si O Si Si O O O O O Si O O O Si O O Si Si Si O Si Si Si Si Si O O Si Si O O O O O Si O O Si O O O O O O O Hf O Hf Hf O Hf Hf Hf O Hf O O O O O O O Hf Hf O Hf Hf O O O O Hf O O O Hf O O O O Hf O O O O O Hf O O O Hf Hf Hf O Hf O O O Hf Hf O O O O O O O O O O Hf Hf O O O Hf O La O O O La La O O La La Sm Sm La O O O O O O O", "tags": "11011101000011110100001111110101011001101010001011111001111110011000000121112121222212212121211121221121211211122111211112222122112212222121112211111111111111111111", "positions_angstrom": [[7.068, 4.177, 11.1], [3.653, 3.255, 15.086], [5.738, 10.232, 6.541], [2.637, 0.98, 14.006], [2.738, 3.3, 12.506], [5.08, 2.333, 10.083], [6.43, 6.566, 7.769], [1.413, 5.23, 11.405], [1.25, 0.537, 7.654], [0.655, 1.933, 5.533], [3.642, 8.702, 6.979], [6.142, 5.999, 9.291], [7.82, 7.227, 13.945], [4.925, 6.582, 10.302], [10.048, 1.412, 9.384], [7.055, 1.74, 11.855], [0.728, 7.141, 8.17], [2.331, 1.823, 9.691], [9.621, 7.134, 5.623], [8.644, 1.46, 8.508], [10.139, 5.967, 7.927], [3.02, 0.403, 5.861], [2.879, 4.946, 12.106], [3.157, 9.89, 14.233], [9.364, 0.477, 14.117], [1.809, 9.026, 13.895], [0.602, 10.247, 11.874], [3.448, 2.41, 13.752], [0.461, 9.756, 5.428], [8.108, 9.975, 14.25], [0.999, 1.764, 8.69], [4.129, 5.364, 11.085], [2.16, 6.698, 7.517], [0.828, 7.25, 9.762], [6.437, 7.282, 14.776], [4.944, 6.432, 7.054], [1.363, 0.512, 6.037], [7.636, 2.406, 9.337], [3.665, 9.432, 15.658], [7.773, 0.113, 8.282], [3.904, 1.189, 9.798], [8.379, 9.39, 6.111], [9.357, 5.784, 10.872], [7.14, 9.61, 7.168], [4.124, 10.233, 6.918], [3.674, 7.267, 7.69], [4.818, 1.918, 13.067], [10.28, 2.947, 6.518], [0.335, 6.421, 11.047], [1.262, 8.888, 12.343], [4.116, 9.067, 11.64], [6.642, 2.674, 10.578], [9.341, 3.906, 12.629], [0.056, 8.493, 7.574], [9.87, 8.713, 6.122], [6.405, 1.836, 13.361], [2.614, 8.483, 11.492], [7.993, 9.328, 15.73], [8.093, 8.692, 13.233], [7.636, 6.024, 12.827], [6.76, 3.087, 14.306], [9.252, 5.818, 6.571], [8.962, 2.128, 7.056], [5.206, 7.859, 11.309], [8.344, 4.907, 11.859], [9.746, 4.379, 5.927], [3.961, 7.389, 9.285], [6.796, 8.162, 7.832], [7.65, 5.815, 6.976], [4.055, 0.388, 8.412], [0.745, 3.134, 7.834], [4.164, 10.491, 10.849], [5.144, 7.102, 22.947], [8.62, 1.983, 20.749], [5.063, 1.025, 19.003], [9.176, 7.894, 16.937], [5.143, 3.218, 24.42], [7.008, 8.326, 20.187], [3.393, 4.514, 24.05], [1.867, 0.722, 19.176], [1.644, 3.218, 24.423], [6.895, 9.765, 24.048], [10.394, 0.735, 22.662], [6.893, 3.264, 22.466], [3.417, 7.501, 18.653], [5.146, 8.47, 24.418], [5.143, 0.41, 24.472], [3.718, 10.151, 19.417], [3.392, 3.263, 22.465], [9.89, 6.036, 19.41], [3.394, 9.764, 24.048], [8.564, 9.69, 20.761], [6.891, 4.514, 24.05], [10.412, 3.032, 20.178], [1.676, 9.855, 20.673], [0.797, 4.711, 19.791], [3.394, 0.736, 22.658], [6.81, 2.254, 18.893], [8.642, 7.1, 22.948], [10.397, 8.514, 22.462], [0.105, 7.853, 18.653], [8.697, 4.411, 19.98], [10.394, 9.762, 24.049], [1.728, 2.246, 20.81], [3.395, 5.986, 22.661], [1.412, 5.804, 16.236], [6.356, 10.164, 19.662], [1.643, 7.1, 22.946], [6.318, 7.311, 18.486], [0.16, 8.817, 16.152], [3.207, 4.822, 18.814], [8.644, 8.469, 24.419], [8.643, 0.411, 24.477], [6.978, 3.51, 20.414], [5.086, 2.196, 20.815], [5.641, 4.479, 17.015], [10.394, 3.262, 22.468], [8.266, 0.505, 19.164], [10.405, 8.946, 20.41], [3.55, 3.568, 20.323], [0.657, 2.418, 18.34], [5.145, 1.851, 22.947], [3.395, 8.513, 22.463], [1.643, 5.66, 24.473], [5.143, 5.66, 24.475], [4.857, 5.936, 18.277], [1.643, 1.85, 22.95], [8.645, 3.219, 24.423], [4.318, 6.731, 16.437], [5.393, 4.677, 20.064], [8.64, 5.66, 24.476], [6.892, 5.986, 22.66], [3.395, 2.247, 18.774], [6.897, 8.515, 22.462], [1.643, 8.468, 24.417], [6.896, 0.738, 22.66], [1.644, 0.409, 24.475], [3.223, 8.404, 20.386], [10.392, 4.514, 24.052], [8.164, 9.052, 18.277], [5.133, 7.602, 20.849], [8.748, 7.162, 20.708], [8.646, 1.851, 22.951], [10.391, 5.986, 22.662], [2.149, 3.748, 17.048], [10.311, 10.724, 19.244], [0.61, 2.981, 14.878], [6.771, 0.434, 14.114], [5.089, 5.351, 14.838], [0.145, 1.859, 12.809], [1.525, 7.326, 20.861], [2.988, 5.695, 13.502], [0.365, 5.328, 14.381], [5.79, 8.866, 16.627], [2.177, 7.998, 16.833], [6.792, 2.506, 16.555], [0.014, 0.717, 16.348], [5.505, 0.768, 17.082], [1.893, 10.443, 17.402], [0.368, 7.477, 12.302], [9.031, 6.803, 14.944], [8.574, 1.34, 17.293], [4.334, 9.503, 13.18], [9.121, 5.987, 17.637]]}, "notes_on_the_results": {"known_limit": "Where our DFT code holds a lanthanide's 4f shell in the core, it uses pslibrary's PAW files with an added f projector. That projector was set by agreement with VASP, so a repeat in VASP isn't wholly independent. "}, "run_times": ["melt and quench of 2 cells with the learned potential PET-MAD, 64 runs (164 atoms): 2,258 to 6,462 s each on 4 vCPUs (AMD EPYC, Intel Xeon).", "r²SCAN relaxation in our DFT code, 128 runs (164 atoms): 135 to 974 s each on 16 vCPUs (AMD EPYC, Intel Xeon).", "HSE06 single point in our DFT code, 4 runs (164 atoms): 419 to 680 s each on 16 vCPUs (AMD EPYC, Intel Xeon)."]}